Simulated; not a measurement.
{"formula": "SiO2", "space_group": "C222_1", "property": "lattice thermal conductivity", "of": {"temperature_K": 300}, "method": {"name": "the phonons' Boltzmann equation by relaxation times, with three-phonon and isotope scattering, and wave-like tunnelling between branches, on forces from r²SCAN", "program": "The DFT code and phono3py 4.13, with our own scripts for the force constants", "known_error": "In our tests near 300 K, some in PBEsol, crystals that were too anharmonic for this method or had imaginary modes came out at 0.3 to 4 times the measured value."}, "notes": ["An element's sites are numbered in the order in which the structure lists them.", "Wavevectors q are in the reciprocal axes of the conventional cell.", "The remaining notes are on the crystal's structure and ground state.", "The gap in r²SCAN is typically 20 to 30% too narrow, by our tests."], "caution": "Some of these results are doubtful; see the notes after them.", "structure": {"cell": {"a": 4.933, "b": 8.82, "c": 8.209}, "sites": [["Si", "8c", 0.0906, 0.1639, 0.4372], ["O", "4a", 0.809, 0, 0], ["O", "4b", 0, 0.1542, 0.25], ["O", "8c", 0.161, 0.2181, 0.9515]], "relaxed_in": "r²SCAN", "starting_structure": "a calculated one from the Materials Project"}, "values": {"conductivity_W_per_m_K": null}, "ground_state": {"method": "r²SCAN", "program": "dft", "energy_above_hull_meV_per_atom": 9, "magnetic_order": "none"}, "notes_on_the_results": {"notes": ["The conductivity isn't settled, since the fitted force constants give imaginary phonons, among them one of 6i cm⁻¹ at q = (0, 1, 2/5) (in the Brillouin zone of C222_1), with 72% of its kinetic energy on O (33% on O2 and 21% on O3) and 28% on Si, which may be the fit's error or a real instability.", "With the imaginary modes simply left out, phono3py gives 3.0 W/(m K) at 300 K, as a mean over directions, with principal values from 2.7 to 3.3. That is by relaxation times and tunnelling, and without four-phonon scattering. It may be far off, and counts as no value. In our test in DFT, five real crystals with modes of up to 110i cm⁻¹ came out at 0.3 to 1.9 times their measured conductivities.", "Its harmonic spectrum, by frozen waves, leaves it unsettled whether any mode is imaginary. The lowest came out at 14i cm⁻¹ at q = (0, 1, 3/8).", "The remaining notes are on the crystal's structure and ground state.", "The crystal's relaxation began in space group P2_1 with 12 atoms in the primitive cell, and ended within 0.03 Å of the higher symmetry of space group C222_1.", "The crystal lies 9 meV per atom above another structure of this formula, a measured one (COD 9005017) in space group P3_221."]}, "run_times": {"this_property": ["Drawing of randomly displaced supercells: 2 s on 4 vCPUs (AMD EPYC).", "r²SCAN single point, 72 runs: from 10 s (36 atoms, 6 k-points) to 22 s (60 atoms, 4 k-points) on 4 vCPUs (AMD EPYC), summing to 19 min.", "r²SCAN single point, 50 runs: from 7 s (48 atoms, 2×2×2 k-mesh) to 11 s (60 atoms, 2×2×2 k-mesh) on 16 vCPUs (AMD EPYC), summing to 6.9 min.", "r²SCAN DFPT permittivity and Born charges with their ground state (12 atoms, 48 k-points, further k-points of its own for the field's response): 11 s on 16 vCPUs (AMD EPYC).", "phono3py, harmonic phonons, after a fit of force constants to given forces (12 atoms, 770 q-points): 78 s on 16 vCPUs (AMD EPYC).", "phono3py, phonon Boltzmann transport by relaxation times with three-phonon scattering, after a fit of force constants to given forces (12 atoms, 770 q-points): 3.6 min on 16 vCPUs (AMD EPYC).", "Together these used 4.5 vCPU-hours."]}}